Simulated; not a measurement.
{"material": "amorphous SiO₂/largely crystalline HfO₂ with an oxide layer of Bi, at 3.6×10¹⁴ cations/cm²", "family": "thinner and thicker dipole layers between amorphous silica and largely crystalline hafnia", "design": {"dopant": "Bi", "codopant": null, "share": 50, "cations": 4}, "added_cations_1e14_per_cm2": {"Bi": 3.63}, "method": "Learned potentials made this structure. NEP89 quenched the two films, and PET-MAD relaxed them, and then, with every mass set to 25 u, melted the middle of the stack at 5000 K, held it at 3200 K for 4.5 ps, cooled it to 1400 K in 9 ps and then to 100 K, and relaxed it. r²SCAN at 500 eV (PAW, Γ point, dipole correction) then relaxed it for up to 12 steps, towards 0.12 eV/Å. Atoms tagged 0 stayed where the potentials put them, and those tagged 2 moved as one body. The undoped stacks' and crystalline oxides' values were calculated beforehand in the DFT code, with the same PAW files. A threshold shift is the vacuum step of a blank, which is the same stack with a layer of HfO₂, less this stack's. The blank's layer has as many cations as this one. What HSE06 adds to the blank is taken from a blank with eight. No cell was tested for whether bonds still join the silica to the hafnia.", "check_against_measurements": "At this dose the method failed its check. With La, Al and Y, mean shifts from the blank were 0.165 V off, where predicting no shift gives 0.166, though the three came out in the measured order. From the stack with no layer, which wasn't the check's zero, they were 0.05 V off. The measured values were interpolated or scaled from other doses, and the other elements and quantities are unchecked at this one. No measured shift was compared for Bi.", "limits": "There is no silicon channel, gate metal or fixed charge, and the layer was put at the interface by hand. The potentials have no explicit long-range electrostatics. PET-MAD's energies favour large dipoles more than r²SCAN's do, so it probably exaggerates differences between layers. The slab's free faces can set its gap. The melt's height is fixed by an assumed volume for each oxide, which the added thickness mostly repeats.", "note": "This is one small glass. Its step scatters from glass to glass by 0.6 to 1.2 V, depending on the layer, so only the mean of many is a prediction. A state's shares are as the DFT code divides it among the atoms, and another division would give other shares.", "zero_of_the_shifts": "The blank only adds HfO₂ to HfO₂, which should shift nothing, yet its vacuum step lies 0.21 ± 0.05 V from that of the stack with no layer, for an unknown cause. So the zero of these shifts is unsure by about that much, and those from the blank were mostly more negative than the measured ones.", "threshold_shift_of_all_cells_V": {"mean": -0.483, "standard_error": 0.069, "cells": 128, "mean_from_the_stack_with_no_layer": -0.269}, "r2SCAN": {"vacuum_step_hafnia_less_silica_eV": -0.492, "slab_gap_eV": 3.26, "highest_filled_state_shares": {"O": 0.94, "Si": 0.0, "Hf": 0.05, "Bi": 0.01}, "lowest_empty_state_shares": {"O": 0.41, "Si": 0.02, "Hf": 0.07, "Bi": 0.5}, "threshold_shift_V": -0.757, "largest_force_left_eV_per_angstrom": 0.103, "dopants": {"Bi": {"effective_coordination_number": 3.66, "oxygen_bond_angstrom": 2.173, "share_of_its_oxygens_on_Si": 0.29, "share_of_its_oxygens_on_Hf": 0.79}}, "Si_O_Si_bridges": 43, "oxygens_on_one_Si": 10, "O_O_bonds": 0}, "structure_from_the_learned_potentials": {"cell_angstrom": [10.5, 10.5, 28.0], "elements": "O O O O O O O O O O Si O O Si O Si O Si Si Si O O Si O Si Si O O O O O O O O O Si Si Si Si O O O O Si Si Si Si O O O O O O Si O Si Si Si O Si Si O O O Si O O O O O O O Hf O O Hf O O O Hf Hf O Hf O Hf Hf Hf Hf O Hf O O Hf O O O Hf Hf Hf O O O O O O O O O O O O Hf Hf O Hf Hf O O O Hf O O Hf O O O O O Hf O O O O O O Hf O O Hf O O O O Hf O O O Bi Bi Bi O Bi O O", "tags": "0000001010011001100101110011100000010111111100110101001010111010101111111112112222111122112121221122222111122212112212111111212121221221221122221111111111", "positions_angstrom": [[5.554, 1.892, 6.201], [6.562, 4.452, 5.693], [10.26, 9.547, 7.638], [0.335, 1.472, 8.757], [4.855, 10.169, 7.566], [3.696, 0.195, 5.225], [9.283, 2.716, 11.18], [0.95, 10.071, 5.312], [3.439, 8.587, 16.496], [6.982, 8.707, 7.666], [5.445, 3.518, 6.495], [2.045, 7.157, 14.5], [4.283, 3.052, 14.211], [2.313, 3.588, 6.129], [0.058, 5.784, 7.904], [3.555, 7.064, 9.542], [0.076, 3.868, 12.92], [0.138, 5.9, 6.29], [1.889, 1.726, 8.361], [2.495, 8.443, 13.615], [4.656, 7.613, 8.471], [2.444, 6.015, 8.963], [3.507, 9.985, 15.658], [7.776, 3.346, 9.368], [2.177, 0.62, 5.685], [10.296, 10.442, 8.967], [5.355, 4.168, 12.028], [1.56, 8.515, 12.304], [7.144, 1.136, 11.045], [8.821, 9.131, 5.608], [3.919, 3.954, 6.037], [5.776, 3.847, 8.085], [0.394, 7.495, 5.94], [2.238, 0.575, 7.293], [6.264, 9.827, 5.425], [5.502, 9.123, 13.808], [7.304, 8.705, 6.053], [4.26, 3.131, 12.606], [0.847, 5.84, 9.319], [0.475, 7.149, 10.236], [8.794, 0.579, 9.371], [6.493, 5.615, 10.119], [2.766, 8.412, 10.003], [2.752, 1.946, 11.269], [7.601, 5.665, 6.135], [6.919, 4.729, 8.889], [6.802, 10.022, 11.191], [4.134, 8.209, 13.467], [7.612, 5.646, 7.758], [4.173, 6.351, 10.86], [9.173, 5.46, 5.689], [6.662, 8.369, 17.532], [2.057, 3.175, 7.676], [10.387, 9.056, 6.096], [0.475, 9.72, 10.214], [5.102, 0.3, 6.081], [5.523, 5.655, 11.42], [5.566, 8.991, 8.431], [1.5, 1.173, 11.9], [1.315, 8.449, 10.708], [8.239, 1.959, 10.135], [7.103, 7.134, 5.598], [6.244, 6.547, 12.523], [1.957, 2.213, 5.262], [9.876, 4.272, 11.501], [1.336, 4.87, 5.779], [5.922, 9.488, 9.923], [7.314, 3.068, 16.606], [2.814, 3.502, 11.861], [0.395, 4.587, 10.248], [2.818, 1.693, 9.676], [5.842, 9.956, 12.493], [3.11, 4.737, 18.818], [3.239, 0.845, 16.485], [4.836, 7.307, 19.171], [1.33, 7.309, 21.243], [6.83, 8.366, 14.357], [3.044, 3.103, 17.64], [8.33, 5.943, 22.718], [10.08, 4.644, 22.347], [4.833, 2.06, 21.246], [4.833, 5.94, 22.715], [10.103, 6.055, 18.545], [8.424, 7.109, 19.147], [3.067, 1.049, 18.588], [8.183, 7.856, 16.066], [6.578, 9.892, 22.345], [6.583, 4.647, 22.346], [10.377, 4.41, 16.959], [3.024, 8.255, 18.499], [6.579, 8.42, 20.953], [8.416, 9.8, 19.255], [1.329, 2.058, 21.247], [2.382, 4.761, 15.417], [1.329, 8.749, 22.768], [8.328, 0.69, 22.722], [6.642, 6.361, 18.454], [10.055, 3.144, 18.494], [10.078, 9.894, 22.346], [3.081, 3.169, 20.961], [10.08, 3.17, 20.959], [8.327, 8.749, 22.765], [4.834, 3.5, 22.772], [2.385, 9.832, 14.461], [1.125, 4.552, 19.096], [1.166, 1.819, 19.132], [6.623, 0.832, 17.589], [4.827, 0.69, 22.718], [10.08, 8.419, 20.956], [3.08, 8.421, 20.956], [9.132, 9.588, 16.719], [8.33, 7.308, 21.24], [2.865, 2.836, 15.607], [8.919, 5.558, 11.762], [4.829, 7.308, 21.241], [3.081, 4.644, 22.348], [8.352, 2.128, 19.215], [1.331, 5.939, 22.716], [8.555, 4.583, 18.767], [6.643, 2.969, 18.427], [10.025, 7.002, 16.73], [7.308, 6.151, 16.621], [8.079, 7.235, 12.594], [1.281, 7.302, 19.159], [8.331, 3.501, 22.772], [4.311, 9.891, 18.752], [10.078, 5.891, 20.76], [5.39, 4.65, 18.498], [8.33, 2.057, 21.247], [1.648, 9.858, 18.395], [1.33, 3.498, 22.775], [3.073, 0.642, 20.761], [4.977, 10.136, 14.978], [3.08, 5.893, 20.761], [10.076, 0.642, 20.762], [10.079, 10.376, 18.431], [4.83, 8.748, 22.769], [6.577, 0.642, 20.761], [6.482, 9.826, 18.858], [1.257, 2.191, 14.84], [1.327, 0.689, 22.72], [6.582, 5.892, 20.758], [6.583, 3.171, 20.958], [3.079, 9.895, 22.346], [4.239, 1.623, 11.925], [3.043, 6.258, 17.553], [8.004, 8.953, 11.537], [0.042, 1.753, 13.241], [0.164, 5.544, 15.176], [3.759, 6.358, 15.542], [9.083, 7.191, 14.266], [8.01, 1.167, 16.034], [9.819, 1.511, 17.223], [4.85, 2.029, 19.175]]}, "structure_after_r2SCAN": {"cell_angstrom": [10.5, 10.5, 28.0], "elements": "O O O O O O O O O O Si O O Si O Si O Si Si Si O O Si O Si Si O O O O O O O O O Si Si Si Si O O O O Si Si Si Si O O O O O O Si O Si Si Si O Si Si O O O Si O O O O O O O Hf O O Hf O O O Hf Hf O Hf O Hf Hf Hf Hf O Hf O O Hf O O O Hf Hf Hf O O O O O O O O O O O O Hf Hf O Hf Hf O O O Hf O O Hf O O O O O Hf O O O O O O Hf O O Hf O O O O Hf O O O Bi Bi Bi O Bi O O", "tags": "0000001010011001100101110011100000010111111100110101001010111010101111111112112222111122112121221122222111122212112212111111212121221221221122221111111111", "positions_angstrom": [[5.554, 1.892, 6.201], [6.562, 4.452, 5.693], [10.26, 9.547, 7.638], [0.335, 1.472, 8.757], [4.855, 10.169, 7.566], [3.696, 0.195, 5.225], [9.271, 2.729, 11.163], [0.95, 10.071, 5.312], [3.421, 8.662, 16.468], [6.982, 8.707, 7.666], [5.445, 3.518, 6.495], [2.029, 7.224, 14.508], [4.257, 3.094, 14.191], [2.313, 3.588, 6.129], [0.058, 5.784, 7.904], [3.548, 7.073, 9.539], [0.064, 3.871, 12.902], [0.138, 5.9, 6.29], [1.889, 1.726, 8.361], [2.488, 8.488, 13.604], [4.656, 7.613, 8.471], [2.44, 6.023, 8.955], [3.499, 10.05, 15.622], [7.78, 3.353, 9.344], [2.177, 0.62, 5.685], [10.296, 10.442, 8.967], [5.347, 4.186, 12.006], [1.548, 8.53, 12.294], [7.135, 1.156, 11.02], [8.821, 9.131, 5.608], [3.919, 3.954, 6.037], [5.776, 3.847, 8.085], [0.394, 7.495, 5.94], [2.238, 0.575, 7.293], [6.264, 9.827, 5.425], [5.481, 9.167, 13.772], [7.304, 8.705, 6.053], [4.252, 3.155, 12.588], [0.846, 5.847, 9.321], [0.473, 7.161, 10.226], [8.795, 0.59, 9.356], [6.485, 5.626, 10.103], [2.764, 8.422, 9.993], [2.755, 1.953, 11.261], [7.601, 5.665, 6.135], [6.919, 4.729, 8.889], [6.79, 10.048, 11.172], [4.122, 8.249, 13.432], [7.612, 5.646, 7.758], [4.165, 6.357, 10.854], [9.173, 5.46, 5.689], [6.605, 8.463, 17.488], [2.057, 3.175, 7.676], [10.387, 9.056, 6.096], [0.472, 9.727, 10.211], [5.102, 0.3, 6.081], [5.52, 5.671, 11.409], [5.566, 8.991, 8.431], [1.508, 1.184, 11.902], [1.317, 8.458, 10.702], [8.238, 1.969, 10.12], [7.103, 7.134, 5.598], [6.233, 6.574, 12.507], [1.957, 2.213, 5.262], [9.859, 4.284, 11.49], [1.336, 4.87, 5.779], [5.914, 9.501, 9.91], [7.218, 3.16, 16.56], [2.808, 3.515, 11.834], [0.387, 4.595, 10.24], [2.821, 1.688, 9.668], [5.811, 9.994, 12.452], [3.017, 4.796, 18.799], [3.229, 0.914, 16.435], [4.755, 7.408, 19.113], [1.239, 7.409, 21.188], [6.816, 8.416, 14.298], [2.945, 3.186, 17.594], [8.239, 6.044, 22.664], [9.99, 4.744, 22.293], [4.742, 2.16, 21.191], [4.742, 6.041, 22.66], [10.02, 6.146, 18.513], [8.348, 7.202, 19.085], [2.982, 1.137, 18.542], [8.125, 7.929, 16.029], [6.488, 9.993, 22.29], [6.492, 4.748, 22.291], [10.298, 4.5, 16.918], [2.936, 8.349, 18.464], [6.488, 8.52, 20.898], [8.33, 9.889, 19.206], [1.238, 2.158, 21.192], [2.358, 4.814, 15.367], [1.238, 8.849, 22.713], [8.237, 0.791, 22.668], [6.56, 6.454, 18.399], [9.967, 3.235, 18.446], [9.987, 9.995, 22.291], [2.99, 3.27, 20.907], [9.99, 3.27, 20.905], [8.236, 8.85, 22.71], [4.743, 3.601, 22.718], [2.383, 9.896, 14.416], [1.04, 4.644, 19.059], [1.076, 1.914, 19.076], [6.518, 0.925, 17.558], [4.736, 0.791, 22.663], [9.99, 8.52, 20.901], [2.989, 8.522, 20.901], [9.061, 9.669, 16.674], [8.239, 7.408, 21.186], [2.823, 2.89, 15.572], [8.899, 5.568, 11.742], [4.738, 7.409, 21.186], [2.99, 4.744, 22.293], [8.265, 2.21, 19.158], [1.24, 6.04, 22.662], [8.458, 4.668, 18.72], [6.556, 3.063, 18.388], [9.96, 7.076, 16.681], [7.215, 6.237, 16.556], [8.068, 7.265, 12.57], [1.182, 7.403, 19.105], [8.24, 3.601, 22.718], [4.22, 9.983, 18.72], [9.987, 5.992, 20.706], [5.31, 4.748, 18.425], [8.24, 2.158, 21.193], [1.576, 9.955, 18.33], [1.239, 3.598, 22.721], [2.982, 0.743, 20.707], [4.971, 10.184, 14.942], [2.989, 5.993, 20.707], [9.985, 0.742, 20.708], [9.991, 10.462, 18.386], [4.739, 8.849, 22.714], [6.486, 0.743, 20.707], [6.394, 9.91, 18.822], [1.211, 2.228, 14.834], [1.236, 0.79, 22.665], [6.491, 5.993, 20.703], [6.492, 3.271, 20.904], [2.988, 9.996, 22.291], [4.239, 1.645, 11.918], [2.941, 6.328, 17.528], [7.997, 8.991, 11.515], [0.03, 1.763, 13.228], [0.139, 5.632, 15.151], [3.734, 6.409, 15.561], [9.065, 7.249, 14.226], [7.915, 1.249, 16.021], [9.732, 1.601, 17.177], [4.753, 2.14, 19.123]]}, "run_times": ["melt and quench of 2 cells with the learned potential PET-MAD, 64 runs (154 atoms): 1,754 to 5,091 s each on 4 vCPUs (AMD EPYC, Intel Xeon).", "r²SCAN relaxation, 128 runs (154 atoms): 95 to 1,143 s each on 16 vCPUs (AMD EPYC, Intel Xeon).", "HSE06 single point, 4 runs (154 atoms): 344 to 1,081 s each on 16 vCPUs (AMD EPYC, Intel Xeon)."]}